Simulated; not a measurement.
{"formula": "SrGa4", "space_group": "I4/mmm", "property": "surface energy and work function", "of": {"face": "(0 0 1)", "terminations": ["Sr, with Ga at 1.26 Å beneath it as cut", "Ga, with 2 Ga at 1.41 Å beneath it as cut"]}, "method": {"name": "r²SCAN on a slab", "program": "dft", "known_error": "In our r²SCAN tests, work functions were 0.2 eV too low on average and up to 0.7 (37 faces of 16 crystals), and five elements' mean surface energies within 21% of measurement; compounds' are untested."}, "notes": ["The surface stress is rough: in our test on one face of a metal, it went from 0.8 to 1.9 N/m with the mesh and the thickness.", "The cut breaks 40.7 Sr–Ga (3.38 to 3.47 Å) and 5.1 Ga–Ga (2.51 Å) bonds per nm², for the two new faces together.", "The slab's two sides differ, so its energy and stress are their means, and any pair of numbers is in the order of the terminations.", "The slab is bare and stoichiometric. A learned potential (PET-OMat) chose its cut and starting positions, from which r²SCAN relaxed it, with its middle held. A reconstruction may have been missed, and no other thickness was tried."], "structure": {"cell": {"a": 4.432, "c": 10.676}, "sites": [["Sr", "2a", 0, 0, 0], ["Ga", "4d", 0, 0.5, 0.25], ["Ga", "4e", 0, 0, 0.3823]], "relaxed_in": "r²SCAN", "starting_structure": "a measured one from the Crystallography Open Database", "slab": {"atoms": 15, "thickness_A": 16.0, "surface_cell": {"a": 4.43, "b": 4.43, "gamma": 90.0}}}, "values": {"mean_surface_energy_J_per_m2": 0.97, "work_function_eV": [2.32, 4.11], "mean_tensile_surface_stress_averaged_over_directions_N_per_m": -0.1, "outer_atoms_move_out_from_slab_middle_A": [{"Sr": -0.27}, {"Ga": -0.24}]}, "ground_state": {"method": "r²SCAN", "program": "dft", "energy_above_hull_meV_per_atom": 0, "magnetic_order": "none"}, "notes_on_the_results": {"notes": ["Another cut of this face gives 1.02 J/m²."]}, "run_times": {"this_property": ["The learned potential PET-OMat, first guess at the structure, which DFT may not use (5 atoms): 9 s on 4 vCPUs (AMD EPYC).", "The learned potential PET-OMat, screening and relaxations of candidate slabs, 3 runs (at most 112 atoms): from 36 s (1 face) to 2.8 min (12 faces) on 16 vCPUs, summing to 4.1 min.", "r²SCAN relaxation in a fixed cell, 5 runs (cell with vacuum): from 34 s (30 atoms, 45 k-points, 5 steps) to 60 s (40 atoms, 36 k-points, 5 steps) on 16 vCPUs (AMD EPYC), summing to 3.8 min.", "r²SCAN single point, 7 runs: from 17 s (10 atoms, 1,183 k-points) to 64 s (40 atoms, 65 k-points, cell with vacuum) on 16 vCPUs (AMD EPYC), summing to 4.9 min.", "r²SCAN single point, 3 runs (5 atoms): from 15 s (13×13×13 k-mesh) to 46 s (1,944 k-points) on 4 vCPUs (AMD EPYC), summing to 1.7 min.", "Together these used 3.5 vCPU-hours.", "These runs were for 5 cuts of its faces together."]}}